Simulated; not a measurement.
{"material": "amorphous Sb₂₁Ga₁₁Se₆₈", "family": "chalcogenide glasses", "design": {"Ge": 0, "As": 0, "Sb": 21, "Si": 0, "Ga": 11, "chalcogens": {"Se": 100}}, "nominal_atomic_percent": {"Sb": 21, "Ga": 11, "Se": 68.0}, "method": "One small cell of this glass, which a learned potential quenched from the melt. r²SCAN-D3 in the DFT code relaxed the atoms without spin, in a cell whose volume the potential had set, and HSE06 was run on the result. A gap lies between a cell's highest filled and lowest empty levels at Γ. The gap without tail states leaves about four orbitals per hundred atoms out of each band. The formation energy is from the elements' crystals, with no correction. The quench is many orders of magnitude faster than any real melt's, and the glass has no hydrogen or pores, so a deposited film may be denser or lighter. This composition may crystallise or unmix when it is really melted. In tests r²SCAN-D3 lowered the potential's resting cells by 20 to 75 meV/atom, so the potential's structures are approximate. No glass with Sb and without Ge was compared with measurements. In such selenides this potential has given Sb four Se at 2.72 Å, where measured Ge–Ga–Sb–Se glasses have three at 2.58 Å, so this network may be its artefact.", "check_against_measurements": "None of these values has been checked against measurements.", "atoms_in_the_cell": {"Ga": 9, "Sb": 17, "Se": 55}, "shows_crystalline_order": false, "formation_energy_ev_per_atom": -0.237, "relaxation": {"converged": true, "steps": 32, "energy_change_ev": -3.092, "largest_force_left_ev_per_angstrom": 0.053}, "structure_from_the_learned_potential": {"cubic_cell_side_angstrom": 13.299, "positions_angstrom": {"Ga": [[3.78, 5.332, 0.782], [13.1, 0.682, 12.162], [2.598, 1.234, 9.962], [12.657, 0.764, 8.378], [7.126, 10.777, 2.565], [8.438, 0.932, 2.597], [9.854, 12.024, 0.275], [2.041, 11.224, 8.601], [1.681, 3.869, 12.167]], "Sb": [[3.4, 10.948, 3.281], [13.26, 5.369, 6.319], [11.919, 2.832, 3.404], [9.823, 6.599, 1.978], [7.074, 2.917, 11.424], [9.672, 0.918, 6.039], [10.531, 2.311, 10.681], [8.008, 5.21, 8.442], [1.074, 8.43, 10.392], [3.035, 7.679, 6.412], [13.177, 11.085, 2.748], [6.943, 6.525, 11.676], [2.219, 4.042, 3.661], [5.376, 0.261, 1.477], [10.98, 7.29, 11.569], [4.923, 9.082, 9.446], [0.622, 7.805, 0.959]], "Se": [[4.867, 0.744, 9.369], [3.073, 0.123, 2.669], [5.672, 4.524, 9.913], [7.868, 3.217, 2.97], [2.034, 0.08, 11.958], [12.404, 8.634, 2.935], [6.507, 5.629, 6.162], [9.543, 4.007, 1.507], [5.585, 3.503, 5.944], [1.711, 0.29, 7.882], [9.418, 10.484, 2.046], [10.471, 0.217, 3.621], [2.476, 4.592, 6.247], [8.353, 0.591, 0.246], [6.407, 8.805, 3.791], [5.28, 1.007, 11.648], [1.895, 10.394, 1.17], [1.326, 11.112, 4.901], [7.771, 7.645, 9.302], [3.067, 6.968, 8.928], [11.982, 13.122, 0.789], [3.055, 6.521, 2.74], [2.339, 3.551, 9.926], [9.472, 4.837, 11.004], [8.591, 7.889, 0.05], [12.877, 5.37, 3.681], [2.338, 6.23, 12.298], [11.996, 3.017, 8.697], [4.848, 3.271, 3.731], [10.695, 9.466, 5.776], [11.777, 13.028, 10.384], [12.594, 9.334, 12.456], [2.913, 3.053, 0.788], [0.484, 7.907, 6.219], [0.721, 1.816, 4.474], [8.788, 10.861, 5.84], [10.594, 3.299, 5.58], [12.756, 3.037, 12.556], [9.764, 7.304, 5.507], [8.311, 1.703, 9.422], [13.245, 10.124, 8.745], [5.527, 11.063, 0.788], [11.868, 5.972, 0.392], [10.459, 6.307, 7.479], [7.382, 11.43, 11.148], [5.215, 8.382, 12.014], [12.845, 6.352, 9.968], [3.645, 10.274, 7.018], [6.126, 4.988, 0.502], [6.872, 9.484, 6.001], [9.614, 10.796, 11.494], [3.209, 10.708, 10.66], [6.919, 10.931, 8.953], [11.684, 12.776, 6.655], [6.694, 12.911, 3.769]]}}, "structure_relaxed_by_dft": {"cubic_cell_side_angstrom": 13.299, "positions_angstrom": {"Ga": [[3.696, 5.341, 0.904], [13.252, 0.479, 12.256], [2.548, 1.058, 10.122], [12.932, 0.509, 8.026], [6.984, 10.859, 2.505], [8.555, 0.87, 2.702], [9.607, 12.064, 13.129], [2.051, 11.079, 8.495], [1.384, 3.677, 12.475]], "Sb": [[3.493, 10.851, 3.161], [12.801, 5.634, 5.962], [12.001, 2.474, 3.28], [9.822, 6.839, 2.057], [7.613, 3.183, 11.745], [9.703, 13.284, 6.115], [11.35, 2.818, 10.297], [8.458, 5.54, 8.669], [1.17, 8.482, 10.515], [3.013, 7.023, 6.257], [13.208, 11.083, 2.597], [6.908, 6.655, 11.897], [2.22, 3.934, 3.684], [5.206, 0.344, 1.45], [10.954, 7.603, 11.451], [4.882, 8.766, 9.322], [0.56, 7.55, 1.137]], "Se": [[5.046, 1.325, 9.504], [2.952, 0.003, 2.612], [6.146, 4.75, 10.184], [8.288, 3.162, 3.481], [2.214, 13.183, 12.142], [12.135, 8.83, 2.95], [5.992, 5.976, 6.253], [9.442, 4.2, 1.667], [5.408, 3.775, 6.13], [2.011, 0.175, 7.894], [9.24, 10.447, 1.685], [10.32, 12.849, 3.647], [1.998, 4.536, 6.414], [8.561, 0.829, 0.349], [6.697, 8.962, 3.971], [5.656, 1.32, 11.7], [1.928, 10.125, 1.174], [1.665, 11.118, 5.063], [7.939, 7.902, 9.399], [3.068, 6.858, 8.885], [11.938, 12.48, 0.564], [2.985, 6.503, 2.909], [1.822, 3.292, 10.132], [9.74, 5.079, 10.949], [8.48, 8.471, 0.377], [13.084, 4.891, 3.055], [2.084, 6.031, 12.494], [12.236, 2.807, 7.482], [4.964, 3.188, 3.966], [10.14, 9.362, 5.216], [11.976, 0.097, 10.218], [12.821, 9.265, 12.552], [2.85, 3.013, 1.026], [0.572, 7.913, 5.826], [0.747, 1.609, 4.41], [8.798, 10.468, 6.777], [10.55, 2.786, 5.757], [12.494, 2.685, 13.03], [9.847, 7.069, 5.726], [8.937, 1.854, 9.913], [13.242, 10.087, 8.889], [5.459, 11.162, 0.671], [11.526, 6.061, 0.255], [11.014, 6.808, 7.837], [6.818, 11.366, 10.628], [4.904, 8.214, 11.845], [12.826, 6.39, 10.104], [3.251, 10.123, 6.575], [6.032, 5.237, 0.69], [6.494, 10.088, 5.974], [9.194, 11.289, 10.894], [3.417, 10.695, 10.398], [6.349, 12.497, 8.698], [11.963, 12.224, 6.582], [6.607, 12.996, 3.672]]}}, "run_times": ["a learned potential's quench at 0.5 K/ps in LAMMPS, 4 melts to a run, 4 runs (400 atoms): 4,272 to 5,873 s each on 4 vCPUs (AMD EPYC, Intel Xeon).", "a learned potential's quench of 6 small cells in LAMMPS (81 atoms): 280 s on 4 vCPUs (Intel Xeon).", "r²SCAN-D3 relaxation, 6 runs (81 atoms): 205 to 975 s each on 16 vCPUs (AMD EPYC, Intel Xeon).", "r²SCAN-D3 single point, 6 runs (81 atoms): 8 to 24 s each on 16 vCPUs (AMD EPYC, Intel Xeon).", "HSE06 single point, 6 runs (81 atoms): 29 to 48 s each on 16 vCPUs (AMD EPYC, Intel Xeon)."]}